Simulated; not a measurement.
{"formula": "CsBa2SnS4Cl", "space_group": "P2_1/c", "property": "relaxed structure and ground state", "method": {"name": "BLYP", "program": "dft", "in_general": "The crystal is relaxed with density functional theory in a plane-wave PAW code, using BLYP, a GGA functional, with spin. DFT starts from a learned potential's guess (PET-MAD or PET-OMat) where that lies near the starting structure, and from the starting structure too where the guess goes far. A few collinear magnetic orders are tried wherever a moment survives, and the relaxation keeps the starting symmetry unless such an order lowers it. All this is at 0 K, for perfectly ordered crystals, without zero-point energy, spin–orbit coupling, a Hubbard U or long-range dispersion forces."}, "structure": {"cell": {"a": 10.218, "b": 9.23, "c": 13.143, "beta": 91.43}, "sites": [["Cs", "4e", 0.0233, 0.0928, 0.3258], ["Ba", "4e", 0.2498, 0.5987, 0.4799], ["Ba", "4e", 0.48, 0.0973, 0.3187], ["Sn", "4e", 0.2604, 0.1866, 0.597], ["S", "4e", 0.0634, 0.1746, 0.0563], ["S", "4e", 0.2861, 0.1236, 0.7781], ["S", "4e", 0.2895, 0.5331, 0.9968], ["S", "4e", 0.4437, 0.1524, 0.0652], ["Cl", "4e", 0.2874, 0.6684, 0.7188]], "relaxed_in": "BLYP", "starting_structure": "a measured one from the Crystallography Open Database", "before_relaxation": {"space_group": "P2_1/c", "cell": {"a": 9.946, "b": 8.793, "c": 12.532, "beta": 90.75}, "sites": [["Cs", "4e", 0.0214, 0.0842, 0.3283], ["Ba", "4e", 0.2477, 0.602, 0.4766], ["Ba", "4e", 0.4796, 0.0921, 0.3224], ["Sn", "4e", 0.2576, 0.1886, 0.5996], ["S", "4e", 0.0596, 0.1749, 0.0592], ["S", "4e", 0.2813, 0.1278, 0.7847], ["S", "4e", 0.2826, 0.5386, 0.9997], ["S", "4e", 0.4465, 0.1598, 0.0626], ["Cl", "4e", 0.2836, 0.6718, 0.726]]}}, "values": {"volume_Å3_per_atom": 34.42, "density_g_per_cm3": 3.7, "formation_energy_eV_per_atom": -1.629, "band_gap_eV": 2.24, "least_direct_gap_eV": 2.28, "magnetic_order": "none"}, "measured": ["Measured at 153 K: a = 9.946 Å, b = 8.793 Å, c = 12.532 Å and β = 90.75° (Li et al., Journal of Solid State Chemistry, 2015; COD 1561913). The relaxed volume is 13.1% larger. In the measured cell, the relaxed fractional coordinates put every atom within 0.11 Å of its measured place."], "notes_on_the_results": {"notes": ["Relaxed CsBa₂SnS₄Cl: space group P2_1/c, 36 atoms in the primitive cell, 34.42 Å³ per atom, 3.70 g/cm³", "Neighbours: Cs has 7 S at 3.65 to 4.26 Å, 2 Cl at 3.90 and 3.91 Å and 1 Sn at 4.03 Å. Ba1 has 1 Cl at 3.22 Å and 6 S at 3.23 to 3.43 Å. Ba2 has 2 Cl at 3.26 and 3.39 Å, 6 S (5 at 3.29 to 3.41 and 1 at 4.00 Å) and 1 Sn at 3.87 Å [1 more S at 4.44 Å]. Sn has 4 S (1 at 2.43, 2 at 2.44 and 1 at 2.46 Å) [SnS₄ tetrahedron, angles 104 to 115°]. S1 has 1 Sn at 2.43 Å, 2 Ba at 3.30 and 3.33 Å and 3 Cs (1 at 3.65, 1 at 3.73 and 1 at 4.26 Å). S2 and S3 have 1 Sn at 2.44 to 2.46 Å, 3 Ba at 3.29 to 3.43 Å and 2 Cs at 3.67 to 4.04 Å. S4 has 1 Sn at 2.44 Å and 4 Ba (3 at 3.23 to 3.38 and 1 at 4.00 Å). Cl has 3 Ba (1 at 3.22, 1 at 3.26 and 1 at 3.39 Å) and 2 Cs at 3.90 and 3.91 Å.", "Formation energy: −1.629 eV per atom, from bcc Cs (space group Im-3m), bcc Ba (space group Im-3m), grey Sn (space group Fd-3m), orthorhombic S₈ (space group Fddd) and Cl₂ molecules.", "Magnetism: no moments survive from a start with parallel spins.", "Band gap (BLYP): 2.24 eV, indirect, from the zone-boundary point k = (0, 0.5, 0.5) to Γ. The least direct gap is 2.28 eV, at Γ. Here k is in the reciprocal axes of the conventional cell."]}, "run_times": {"this_calculation": ["The learned potential PET-MAD, first guess at the structure, which DFT may not use (36 atoms): 11 s on 4 vCPUs (Intel Xeon).", "BLYP single point, 2 runs (36 atoms): 19 s (36 k-points) and 20 s (12 k-points, spin-polarised) on 16 vCPUs (Intel Xeon).", "BLYP relaxation (36 atoms, 12 k-points, 6 steps): 21 s on 16 vCPUs (Intel Xeon).", "BLYP single point with band energies, 2 runs (36 atoms, 8 k-points): 49 s (bands at 23 k-points) and 74 s (bands at 35 k-points) on 16 vCPUs (Intel Xeon).", "Together these used 50 vCPU-minutes."]}}